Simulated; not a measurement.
{"material": "Co on GaSb(001)", "family": "semiconductors under one contact", "design": {"semiconductor": "GaSb", "face": "(001)", "contact": "Co"}, "name": "Co on GaSb(001)", "semiconductor": "GaSb", "semiconductor_face": "(001)", "contact": "Co", "contact_structure": "hcp", "contact_space_group": "P6_3/mmc", "spin": "collinear, started from parallel moments", "terminating_element": null, "segregated_element": null, "method": "Periodic cells of alternating semiconductor and contact, each with two interfaces and its own orientation of the contact, which takes the strain. The learned potential PET-MAD chose each cell's endings and arrangement. Our DFT code then relaxed all but the semiconductor's middle in r²SCAN (PAW, 480 eV). A barrier joins r²SCAN's Fermi level to the bulk's HSE06 band edges through the electrostatic potential in that middle, with spin–orbit coupling in the valence edge. It and the interface energy are means of the cell's two interfaces. The interface energy is against the bulk semiconductor and the strained contact, whose strain energy is r²SCAN's, at the chemical potentials given, which are in the middle of any range that is left free, and against the pure element for any added atoms. What any stress in that crystal adds to their difference is taken out. The comparison with measurements doesn't test that strain energy. The interface energy with no reservoir has each cell at the potentials that favour it least, of those that the two crystals allow. A relaxation has settled once its forces are under 0.12 eV/Å and the next step promises under 0.03 eV, or once they are under 0.35 eV/Å and two steps have gained under 0.03 eV.", "check_against_measurements": {"summary": "The calculated electron barriers were compared with 84 published values, for cleanly laid metals and a few silicides on 16 semiconductors, and their difference between two semiconductors under one contact was 0.42 eV off (root mean square), or 0.38 eV without two partly finished cases. Diamond, SiC, GaN and ZnO were then set aside, as their barriers had been 0.6 to 1.2 eV off in separate checks of changing the contact, and on the other eleven it was 0.30 eV off, against 0.58 eV for predicting none, with barriers that were 0.16 eV too low on average, and nearly 0.4 eV on ZnS, ZnTe and CdTe. The difference between two contacts on one III–V crystal was worse than predicting none, and so was that between two nitrides or other such compounds on Si or Ge. On Ge, counting a later comparison, six of the seven contacts that were calculated under 0.35 eV measure 0.49 to 0.60. The ordered alloys, InAs, GaSb, AlSb, AlP, BP, BAs, BeTe, CdSe, the polar faces of CdS, compound contacts on any of these but Si and Ge, hole barriers, interface energies and the effect of changing the face are unchecked.", "properties": {"electron barrier": {"bar": "missed, with an error in a change of 0.42 eV, against a bar of 0.40 and 1.50 for predicting no change, once two partly finished cases are counted", "least_change_taken_as_resolved": "0.45 eV"}}, "failed": {"a barrier's change between two contacts on one III–V crystal": "an error in a change of 0.22 eV, against a bar of 0.40 and 0.17 for predicting no change", "a barrier's change between two nitrides or other such compounds on Si or Ge": "an error in a change of 0.36 eV, against a bar of 0.40 and 0.26 for predicting no change"}}, "notes": ["every interface is clean and at 0 K; the search lets the outer 3 to 4 Å of each crystal mix, which for a reactive metal can take up most or all of the contact, as that may be only 11 Å thick", "the search is short and can miss the lowest arrangement, and the barriers have no image lowering or band bending", "the k-mesh is shifted to leave out the zone's centre, so states at a band's very edge aren't sampled; a negative barrier means that the Fermi level lies in the band, and its size is rough", "VASP supplied the band edges' small steps from the k-mesh to the true extrema, and the spin–orbit shift"], "caution": "Some of these results are doubtful; see the notes after them.", "electron_barrier_eV": 0.33, "hole_barrier_eV": 0.21, "hse06_band_gap_eV": 0.54, "interface_energy_J_per_m2": 1.36, "interface_energy_with_no_reservoir_J_per_m2": 1.44, "values_are": "means over the cells", "cells_without_a_result": 0, "barrier_standard_error_eV": 0.13, "barrier_standard_error_is": "from the difference between a cell's two interfaces", "chemical_potentials_against_the_elements_eV": {"Ga": -0.23, "Sb": -0.23, "Co": 0.0}, "cells": [{"contact_face": "(10-11)", "contact_strains_percent": [0.3, -4.8], "area_angstrom2": 75.2, "formula": "Co95Ga38Sb32", "electron_barrier_eV": 0.42, "hole_barrier_eV": 0.12, "interface_energy_J_per_m2": 1.45, "rough_electron_barriers_at_the_semiconductors_upper_and_lower_faces_from_the_field_in_its_middle_eV": [0.67, 0.16], "k_mesh": [4, 4, 1], "largest_force_eV_per_angstrom": 0.07, "relaxation_settled": true, "thickest_mixed_layer_angstrom": 1.9, "contact_atoms": 95, "contact_atoms_over_3.6_angstrom_from_the_semiconductors": 53, "structure_from_the_learned_potential": {"lattice_angstrom": [[-8.672, 0.0, 0.0], [-4.336, -8.672, 0.0], [0.442, 0.545, 37.957]], "species": ["Co", "Co", "Co", "Co", "Co", "Co", "Co", "Co", "Co", "Co", "Co", "Co", "Co", "Co", "Co", "Co", "Co", "Co", "Co", "Co", "Ga", "Co", "Co", "Co", "Co", "Ga", "Ga", "Co", "Ga", "Ga", "Co", "Sb", "Sb", "Sb", "Sb", "Ga", "Ga", "Ga", "Ga", "Sb", "Sb", "Sb", "Sb", "Ga", "Ga", "Ga", "Ga", "Sb", "Sb", "Sb", "Sb", "Ga", "Ga", "Ga", "Ga", "Sb", "Sb", "Sb", "Sb", "Ga", "Ga", "Ga", "Ga", "Sb", "Sb", "Sb", "Sb", "Ga", "Ga", "Ga", "Ga", "Sb", "Sb", "Sb", "Sb", "Ga", "Ga", "Ga", "Ga", "Sb", "Sb", "Sb", "Sb", "Ga", "Ga", "Ga", "Ga", "Ga", "Sb", "Sb", "Sb", "Ga", "Sb", "Co", "Ga", "Ga", "Co", "Ga", "Co", "Co", "Co", "Co", "Co", "Co", "Co", "Co", "Co", "Co", "Co", "Co", "Co", "Co", "Co", "Co", "Co", "Co", "Co", "Co", "Co", "Co", "Co", "Co", "Co", "Co", "Co", "Co", "Co", "Co", "Co", "Co", "Co", "Co", "Co", "Co", "Co", "Co", "Co", "Co", "Co", "Co", "Co", "Co", "Co", "Co", "Co", "Co", "Co", "Co", "Co", "Co", "Co", "Co", "Co", "Co", "Co", "Co", "Co", "Co", "Co", "Co", "Co", "Co", "Co", "Co", "Co"], "cartesian_positions_angstrom": [[-5.891, -3.879, -14.726], [-1.557, -2.635, -14.704], [-5.879, -1.4, -14.702], [-10.218, -7.585, -14.691], [-1.55, -0.15, -14.691], [-10.217, -5.116, -14.668], [-5.909, -6.348, -14.635], [-3.541, -1.37, -14.386], [-3.55, -3.896, -14.37], [-7.915, -2.607, -14.365], [-7.885, -0.151, -14.362], [-7.893, -5.121, -14.335], [-3.55, -6.356, -14.337], [-7.883, -7.581, -14.325], [-4.951, -2.661, -12.894], [-4.947, -5.1, -12.867], [-9.286, -1.361, -12.868], [-4.927, -0.211, -12.85], [-4.953, -7.597, -12.83], [-9.328, -3.802, -12.804], [-9.252, -6.382, -12.608], [-11.281, -7.633, -12.544], [-2.611, -0.112, -12.527], [-6.947, -1.401, -12.536], [-2.607, -5.076, -12.512], [-7.019, -3.82, -12.439], [-2.682, -2.504, -12.365], [-6.912, -6.318, -12.289], [-3.858, -6.343, -11.009], [-8.198, -0.36, -10.892], [-4.164, -3.974, -10.777], [-5.268, -1.519, -10.669], [-10.309, -4.103, -10.392], [-6.708, -7.996, -10.225], [-6.459, -5.001, -10.068], [-4.405, -8.585, -8.569], [-4.334, -0.046, -8.513], [-4.14, -4.264, -8.488], [-8.542, -4.354, -8.4], [-4.309, -6.464, -6.953], [-8.722, -6.549, -6.926], [-8.675, -2.103, -6.966], [-4.309, -2.148, -6.876], [-6.504, -2.168, -5.366], [-2.168, -2.168, -5.366], [-6.504, -6.504, -5.366], [-10.84, -6.504, -5.366], [-6.504, 0.0, -3.833], [-2.168, 0.0, -3.833], [-6.504, -4.336, -3.833], [-10.84, -4.336, -3.833], [-4.336, -4.336, -2.3], [-8.672, -4.336, -2.3], [0.0, 0.0, -2.3], [-4.336, 0.0, -2.3], [-4.336, -2.168, -0.766], [-8.672, -2.168, -0.766], [-4.336, -6.504, -0.766], [-8.672, -6.504, -0.766], [-10.84, -6.504, 0.766], [-6.504, -6.504, 0.766], [-6.504, -2.168, 0.766], [-2.168, -2.168, 0.766], [-10.84, -4.336, 2.3], [-6.504, -4.336, 2.3], [-6.504, 0.0, 2.3], [-2.168, 0.0, 2.3], [-4.336, 0.0, 3.833], [0.0, 0.0, 3.833], [-4.336, -4.336, 3.833], [-8.672, -4.336, 3.833], [-8.672, -6.504, 5.366], [-4.336, -6.504, 5.366], [-4.336, -2.168, 5.366], [-8.672, -2.168, 5.366], [-2.171, -2.18, 6.869], [-6.5, -2.156, 6.886], [-10.842, -6.569, 6.96], [-6.502, -6.491, 6.936], [-2.198, -0.042, 8.416], [-2.173, -4.318, 8.44], [-6.476, -4.277, 8.48], [-6.558, -0.085, 8.538], [-8.691, -3.467, 9.725], [-4.287, -3.369, 9.77], [-4.321, -0.787, 9.936], [-8.819, -0.86, 9.956], [-2.486, -0.955, 11.834], [-6.595, -1.977, 11.974], [-11.854, -7.332, 12.077], [-7.462, -5.883, 12.094], [-9.063, -3.567, 12.221], [-4.297, -4.444, 12.335], [-8.88, -0.869, 12.348], [-8.963, -8.338, 12.376], [-5.805, -8.114, 13.857], [-5.85, -5.709, 13.993], [-1.547, -2.157, 13.996], [-10.192, -7.052, 13.998], [-5.856, -3.29, 14.007], [-10.23, -4.624, 14.021], [-5.85, -0.86, 14.071], [-7.891, -4.555, 14.289], [-3.515, -0.839, 14.307], [-3.518, -5.853, 14.314], [-7.856, -2.091, 14.325], [-7.874, -7.025, 14.322], [-12.175, -8.318, 14.388], [-3.54, -3.34, 14.412], [-9.265, -5.802, 15.832], [-4.907, -2.075, 15.854], [-9.239, -8.268, 15.853], [-4.924, -7.01, 15.861], [-9.253, -3.371, 15.87], [-4.924, -4.574, 15.883], [-0.577, -0.85, 15.895], [-6.93, -3.33, 16.178], [-6.925, -5.798, 16.176], [-11.26, -7.05, 16.19], [-6.92, -8.286, 16.187], [-2.592, -4.581, 16.204], [-6.926, -0.861, 16.216], [-2.588, -2.077, 16.235], [-3.965, -5.802, 17.731], [-8.302, -4.576, 17.725], [-3.974, -3.324, 17.724], [-12.644, -8.273, 17.72], [-8.306, -7.04, 17.715], [-8.309, -2.101, 17.719], [-3.977, -0.843, 17.719], [-10.3, -5.808, 18.044], [-5.971, -4.57, 18.044], [-1.635, -3.334, 18.044], [-10.306, -8.282, 18.041], [-5.974, -7.042, 18.03], [-5.971, -2.095, 18.048], [-1.632, -0.843, 18.046], [-11.688, -7.042, 19.567], [-7.355, -5.802, 19.566], [-3.018, -4.575, 19.568], [-7.35, -0.845, 19.572], [-7.352, -8.275, 19.567], [-7.354, -3.329, 19.572], [-3.013, -2.092, 19.575], [-9.348, -7.041, 19.904], [-5.019, -5.803, 19.902], [-9.355, -4.569, 19.896], [-5.014, -0.848, 19.891], [-5.015, -8.278, 19.898], [-5.018, -3.333, 19.897], [-9.35, -2.092, 19.894], [-10.739, -8.28, 21.411], [-6.399, -7.038, 21.424], [-10.731, -5.801, 21.434], [-6.397, -2.09, 21.42], [-2.061, -0.844, 21.417], [-6.402, -4.577, 21.434], [-2.061, -3.329, 21.417], [-8.398, -8.27, 21.746], [-4.065, -7.034, 21.747], [-8.399, -5.805, 21.756], [-4.056, -2.086, 21.74], [-8.398, -0.845, 21.736], [-4.061, -4.581, 21.746], [-8.394, -3.341, 21.76]]}, "structure_relaxed_in_r2scan": {"lattice_angstrom": [[-8.672, 0.0, 0.0], [-4.336, -8.672, 0.0], [0.099, 0.482, 38.64]], "species": ["Co", "Co", "Co", "Co", "Co", "Co", "Co", "Co", "Co", "Co", "Co", "Co", "Co", "Co", "Co", "Co", "Co", "Co", "Co", "Co", "Ga", "Co", "Co", "Co", "Co", "Ga", "Ga", "Co", "Ga", "Ga", "Co", "Sb", "Sb", "Sb", "Sb", "Ga", "Ga", "Ga", "Ga", "Sb", "Sb", "Sb", "Sb", "Ga", "Ga", "Ga", "Ga", "Sb", "Sb", "Sb", "Sb", "Ga", "Ga", "Ga", "Ga", "Sb", "Sb", "Sb", "Sb", "Ga", "Ga", "Ga", "Ga", "Sb", "Sb", "Sb", "Sb", "Ga", "Ga", "Ga", "Ga", "Sb", "Sb", "Sb", "Sb", "Ga", "Ga", "Ga", "Ga", "Sb", "Sb", "Sb", "Sb", "Ga", "Ga", "Ga", "Ga", "Ga", "Sb", "Sb", "Sb", "Ga", "Sb", "Co", "Ga", "Ga", "Co", "Ga", "Co", "Co", "Co", "Co", "Co", "Co", "Co", "Co", "Co", "Co", "Co", "Co", "Co", "Co", "Co", "Co", "Co", "Co", "Co", "Co", "Co", "Co", "Co", "Co", "Co", "Co", "Co", "Co", "Co", "Co", "Co", "Co", "Co", "Co", "Co", "Co", "Co", "Co", "Co", "Co", "Co", "Co", "Co", "Co", "Co", "Co", "Co", "Co", "Co", "Co", "Co", "Co", "Co", "Co", "Co", "Co", "Co", "Co", "Co", "Co", "Co", "Co", "Co", "Co", "Co", "Co", "Co"], "cartesian_positions_angstrom": [[-5.799, -3.807, -15.018], [-1.417, -2.589, -14.921], [-5.774, -1.33, -14.978], [-10.073, -7.537, -14.929], [-1.448, -0.113, -14.986], [-10.064, -5.04, -14.902], [-5.795, -6.293, -15.022], [-3.442, -1.324, -14.522], [-3.453, -3.813, -14.581], [-7.778, -2.592, -14.517], [-7.788, -0.12, -14.534], [-7.737, -5.051, -14.386], [-3.45, -6.297, -14.549], [-7.733, -7.525, -14.414], [-4.916, -2.609, -13.093], [-4.947, -5.049, -13.126], [-9.269, -1.296, -13.001], [-4.921, -0.125, -12.968], [-4.985, -7.534, -13.106], [-9.224, -3.726, -12.846], [-9.251, -6.305, -12.779], [-11.291, -7.582, -12.661], [-2.594, -0.122, -12.488], [-6.996, -1.389, -12.604], [-2.589, -5.028, -12.639], [-6.898, -3.794, -12.33], [-2.668, -2.528, -12.41], [-6.861, -6.312, -12.332], [-3.971, -6.282, -11.121], [-7.993, -0.2, -10.826], [-4.299, -3.952, -10.851], [-5.241, -1.519, -10.716], [-10.432, -4.105, -10.378], [-6.626, -7.961, -10.097], [-6.544, -4.949, -9.878], [-4.335, -8.611, -8.517], [-4.32, -0.06, -8.514], [-4.134, -4.294, -8.513], [-8.679, -4.358, -8.345], [-4.302, -6.468, -6.942], [-8.735, -6.57, -6.908], [-8.685, -2.117, -6.933], [-4.31, -2.175, -6.895], [-6.504, -2.168, -5.366], [-2.168, -2.168, -5.366], [-6.504, -6.504, -5.366], [-10.84, -6.504, -5.366], [-6.504, 0.0, -3.833], [-2.168, 0.0, -3.833], [-6.504, -4.336, -3.833], [-10.84, -4.336, -3.833], [-4.336, -4.336, -2.3], [-8.672, -4.336, -2.3], [0.0, 0.0, -2.3], [-4.336, 0.0, -2.3], [-4.336, -2.168, -0.766], [-8.672, -2.168, -0.766], [-4.336, -6.504, -0.766], [-8.672, -6.504, -0.766], [-10.84, -6.504, 0.766], [-6.504, -6.504, 0.766], [-6.504, -2.168, 0.766], [-2.168, -2.168, 0.766], [-10.84, -4.336, 2.3], [-6.504, -4.336, 2.3], [-6.504, 0.0, 2.3], [-2.168, 0.0, 2.3], [-4.336, 0.0, 3.833], [0.0, 0.0, 3.833], [-4.336, -4.336, 3.833], [-8.672, -4.336, 3.833], [-8.672, -6.504, 5.366], [-4.336, -6.504, 5.366], [-4.336, -2.168, 5.366], [-8.672, -2.168, 5.366], [-2.167, -2.18, 6.861], [-6.498, -2.165, 6.879], [-10.84, -6.558, 6.932], [-6.496, -6.465, 6.92], [-2.122, -0.009, 8.393], [-2.196, -4.347, 8.421], [-6.468, -4.288, 8.482], [-6.515, -0.063, 8.506], [-8.708, -3.415, 9.611], [-4.281, -3.345, 9.752], [-4.259, -0.795, 9.814], [-8.737, -0.876, 9.924], [-2.404, -0.785, 11.792], [-6.545, -1.94, 11.973], [-11.855, -7.298, 12.003], [-7.62, -5.907, 12.074], [-8.944, -3.398, 12.148], [-4.16, -4.455, 12.282], [-8.834, -0.796, 12.386], [-8.988, -8.366, 12.284], [-5.795, -8.09, 13.897], [-5.859, -5.665, 13.993], [-1.52, -2.133, 13.976], [-10.167, -6.99, 14.026], [-5.821, -3.308, 14.078], [-10.223, -4.63, 13.928], [-5.79, -0.811, 14.156], [-7.933, -4.573, 14.384], [-3.519, -0.841, 14.356], [-3.567, -5.79, 14.512], [-7.812, -2.06, 14.362], [-7.892, -7.07, 14.417], [-12.152, -8.271, 14.431], [-3.515, -3.314, 14.505], [-9.268, -5.8, 15.98], [-4.912, -2.071, 16.003], [-9.261, -8.261, 16.01], [-4.917, -7.032, 16.006], [-9.262, -3.348, 15.961], [-4.924, -4.564, 16.037], [-0.587, -0.837, 15.979], [-6.932, -3.318, 16.306], [-6.939, -5.808, 16.308], [-11.255, -7.047, 16.379], [-6.945, -8.29, 16.372], [-2.577, -4.569, 16.381], [-6.947, -0.851, 16.355], [-2.593, -2.086, 16.405], [-3.98, -5.805, 17.913], [-8.335, -4.562, 17.857], [-3.981, -3.327, 17.913], [-12.673, -8.284, 17.896], [-8.327, -7.04, 17.884], [-8.353, -2.083, 17.872], [-3.99, -0.845, 17.914], [-10.337, -5.807, 18.331], [-6.03, -4.563, 18.273], [-1.658, -3.336, 18.33], [-10.35, -8.279, 18.311], [-6.013, -7.038, 18.294], [-6.026, -2.085, 18.284], [-1.664, -0.848, 18.322], [-11.758, -7.041, 19.838], [-7.436, -5.806, 19.795], [-3.083, -4.567, 19.848], [-7.436, -0.848, 19.803], [-7.432, -8.287, 19.815], [-7.443, -3.33, 19.786], [-3.088, -2.095, 19.834], [-9.435, -7.04, 20.28], [-5.119, -5.804, 20.216], [-9.43, -4.572, 20.28], [-5.112, -0.838, 20.248], [-5.112, -8.286, 20.235], [-5.121, -3.323, 20.22], [-9.44, -2.098, 20.263], [-10.873, -8.275, 21.76], [-6.554, -7.054, 21.721], [-10.85, -5.801, 21.786], [-6.563, -2.08, 21.714], [-2.21, -0.868, 21.742], [-6.562, -4.564, 21.706], [-2.194, -3.336, 21.769], [-8.54, -8.271, 22.224], [-4.227, -7.053, 22.163], [-8.518, -5.798, 22.268], [-4.24, -2.085, 22.165], [-8.569, -0.863, 22.191], [-4.231, -4.571, 22.155], [-8.556, -3.343, 22.226]]}}, {"contact_face": "(0001)", "contact_strains_percent": [-0.7, -4.5], "area_angstrom2": 75.2, "formula": "Co118Ga32Sb32", "electron_barrier_eV": 0.25, "hole_barrier_eV": 0.29, "interface_energy_J_per_m2": 1.28, "rough_electron_barriers_at_the_semiconductors_upper_and_lower_faces_from_the_field_in_its_middle_eV": [0.3, 0.2], "k_mesh": [4, 4, 1], "largest_force_eV_per_angstrom": 0.048, "relaxation_settled": true, "thickest_mixed_layer_angstrom": 1.7, "contact_atoms": 118, "contact_atoms_over_3.6_angstrom_from_the_semiconductors": 77, "structure_from_the_learned_potential": {"lattice_angstrom": [[8.672, 0.0, 0.0], [0.0, 8.672, 0.0], [-0.359, -1.995, 39.264]], "species": ["Co", "Co", "Co", "Co", "Co", "Co", "Co", "Co", "Co", "Co", "Co", "Co", "Co", "Co", "Co", "Co", "Co", "Co", "Co", "Co", "Co", "Co", "Co", "Co", "Co", "Co", "Co", "Co", "Ga", "Ga", "Ga", "Co", "Ga", "Sb", "Sb", "Sb", "Sb", "Ga", "Ga", "Ga", "Ga", "Sb", "Sb", "Sb", "Sb", "Ga", "Ga", "Ga", "Ga", "Sb", "Sb", "Sb", "Sb", "Ga", "Ga", "Ga", "Ga", "Sb", "Sb", "Sb", "Sb", "Ga", "Ga", "Ga", "Ga", "Sb", "Sb", "Sb", "Sb", "Ga", "Ga", "Ga", "Ga", "Sb", "Sb", "Sb", "Sb", "Ga", "Ga", "Ga", "Ga", "Sb", "Sb", "Sb", "Sb", "Sb", "Sb", "Sb", "Sb", "Ga", "Ga", "Ga", "Co", "Ga", "Co", "Co", "Co", "Co", "Co", "Co", "Co", "Co", "Co", "Co", "Co", "Co", "Co", "Co", "Co", "Co", "Co", "Co", "Co", "Co", "Co", "Co", "Co", "Co", "Co", "Co", "Co", "Co", "Co", "Co", "Co", "Co", "Co", "Co", "Co", "Co", "Co", "Co", "Co", "Co", "Co", "Co", "Co", "Co", "Co", "Co", "Co", "Co", "Co", "Co", "Co", "Co", "Co", "Co", "Co", "Co", "Co", "Co", "Co", "Co", "Co", "Co", "Co", "Co", "Co", "Co", "Co", "Co", "Co", "Co", "Co", "Co", "Co", "Co", "Co", "Co", "Co", "Co", "Co", "Co", "Co", "Co", "Co", "Co", "Co", "Co", "Co", "Co"], "cartesian_positions_angstrom": [[1.908, 2.323, -14.622], [4.795, 5.205, -14.61], [5.381, 7.528, -14.606], [7.101, 5.792, -14.603], [0.166, 4.042, -14.593], [1.332, -0.012, -14.586], [8.262, 1.727, -14.586], [6.514, 3.473, -14.584], [4.234, 2.896, -14.582], [3.046, 6.944, -14.567], [2.483, 4.637, -14.566], [7.683, 8.097, -14.567], [3.646, 0.578, -14.57], [5.95, 1.171, -14.563], [0.762, 6.366, -14.558], [0.95, 1.33, -12.72], [3.224, 1.948, -12.694], [6.123, 4.792, -12.679], [1.51, 3.602, -12.67], [7.835, 3.032, -12.667], [6.699, 7.122, -12.661], [3.818, 4.21, -12.649], [4.984, 0.191, -12.62], [0.341, 7.726, -12.603], [2.646, 8.306, -12.6], [7.278, 0.749, -12.584], [5.533, 2.489, -12.562], [2.093, 5.936, -12.502], [4.398, 6.533, -12.486], [8.422, 5.412, -12.458], [3.639, 0.881, -10.708], [0.144, 3.763, -10.652], [8.552, 1.479, -10.641], [1.682, 7.424, -10.46], [6.415, 8.224, -10.462], [6.308, 3.754, -10.447], [2.524, 4.316, -10.44], [8.617, 8.657, -8.552], [4.348, 0.055, -8.512], [4.459, 4.294, -8.515], [0.013, 4.265, -8.458], [4.34, 6.513, -6.998], [4.355, 2.173, -6.9], [-0.024, 6.484, -6.949], [0.003, 2.126, -6.874], [6.504, 2.168, -5.366], [6.504, 6.504, -5.366], [2.168, 2.168, -5.366], [2.168, 6.504, -5.366], [6.504, 4.336, -3.833], [6.504, 8.672, -3.833], [2.168, 4.336, -3.833], [2.168, 8.672, -3.833], [0.0, 0.0, -2.3], [0.0, 4.336, -2.3], [4.336, 0.0, -2.3], [4.336, 4.336, -2.3], [0.0, 2.168, -0.766], [0.0, 6.504, -0.766], [4.336, 2.168, -0.766], [4.336, 6.504, -0.766], [2.168, 6.504, 0.766], [2.168, 2.168, 0.766], [6.504, 6.504, 0.766], [6.504, 2.168, 0.766], [2.168, 8.672, 2.3], [2.168, 4.336, 2.3], [6.504, 8.672, 2.3], [6.504, 4.336, 2.3], [4.336, 4.336, 3.833], [4.336, 0.0, 3.833], [0.0, 4.336, 3.833], [0.0, 0.0, 3.833], [4.336, 6.504, 5.366], [4.336, 2.168, 5.366], [0.0, 6.504, 5.366], [0.0, 2.168, 5.366], [6.503, 2.17, 6.935], [6.504, 6.506, 6.946], [2.176, 2.285, 6.94], [2.166, 6.466, 6.932], [5.715, 4.329, 8.331], [7.237, 0.024, 8.392], [1.537, 8.672, 8.37], [2.727, 4.376, 8.538], [8.528, 5.836, 10.773], [4.617, 6.988, 10.778], [0.558, 2.824, 10.787], [3.708, 2.03, 10.81], [1.871, 7.949, 10.963], [5.732, 4.225, 10.986], [6.824, 0.329, 11.013], [2.135, 2.61, 12.774], [2.706, 4.945, 12.774], [0.38, 4.374, 12.821], [5.02, 5.555, 12.87], [4.491, 3.206, 12.878], [0.945, 6.727, 12.884], [3.276, 7.288, 12.891], [5.62, 7.874, 12.9], [7.312, 6.116, 12.921], [6.176, 1.507, 12.955], [3.87, 0.886, 12.979], [8.469, 2.041, 12.985], [7.934, 8.422, 12.994], [6.783, 3.791, 13.001], [1.546, 0.348, 13.01], [8.662, 5.705, 14.847], [3.458, 2.247, 14.851], [1.722, 3.963, 14.849], [6.34, 5.136, 14.868], [4.052, 4.549, 14.862], [6.928, 7.439, 14.873], [4.611, 6.866, 14.867], [2.295, 6.295, 14.866], [5.203, 0.504, 14.877], [5.766, 2.829, 14.881], [1.148, 1.683, 14.881], [8.108, 3.394, 14.883], [7.496, 1.076, 14.895], [0.584, 8.01, 14.893], [2.882, 8.591, 14.892], [6.169, 1.484, 16.846], [3.859, 0.905, 16.838], [1.547, 0.327, 16.847], [7.907, 8.416, 16.847], [6.751, 3.796, 16.841], [4.432, 3.218, 16.832], [2.129, 2.641, 16.825], [8.485, 2.059, 16.845], [7.329, 6.104, 16.834], [5.013, 5.53, 16.828], [2.702, 4.947, 16.812], [0.395, 4.376, 16.825], [5.593, 7.839, 16.834], [3.283, 7.258, 16.834], [0.969, 6.677, 16.835], [7.507, 1.082, 18.801], [5.194, 0.503, 18.797], [2.883, 8.596, 18.796], [0.57, 8.017, 18.799], [8.086, 3.396, 18.797], [5.771, 2.819, 18.797], [3.459, 2.24, 18.794], [1.149, 1.662, 18.798], [8.664, 5.705, 18.795], [6.35, 5.13, 18.794], [4.036, 4.552, 18.793], [1.726, 3.974, 18.793], [6.928, 7.44, 18.797], [4.616, 6.862, 18.796], [2.305, 6.282, 18.794], [6.171, 1.48, 20.756], [3.859, 0.903, 20.754], [1.547, 0.324, 20.753], [7.905, 8.417, 20.757], [6.751, 3.794, 20.755], [4.435, 3.217, 20.755], [2.124, 2.639, 20.756], [8.483, 2.06, 20.756], [7.33, 6.105, 20.758], [5.014, 5.528, 20.755], [2.702, 4.948, 20.757], [0.392, 4.37, 20.759], [5.594, 7.839, 20.756], [3.281, 7.259, 20.756], [0.97, 6.68, 20.758], [7.505, 1.08, 22.714], [5.196, 0.502, 22.716], [2.886, 8.596, 22.709], [0.569, 8.014, 22.704], [8.092, 3.395, 22.734], [5.774, 2.815, 22.705], [3.455, 2.237, 22.713], [1.146, 1.665, 22.709], [8.663, 5.701, 22.724], [6.352, 5.13, 22.709], [4.034, 4.554, 22.729], [1.726, 3.971, 22.73], [6.926, 7.44, 22.722], [4.616, 6.867, 22.717], [2.306, 6.282, 22.724]]}, "structure_relaxed_in_r2scan": {"lattice_angstrom": [[8.672, 0.0, 0.0], [0.0, 8.672, 0.0], [-0.27, -2.103, 39.935]], "species": ["Co", "Co", "Co", "Co", "Co", "Co", "Co", "Co", "Co", "Co", "Co", "Co", "Co", "Co", "Co", "Co", "Co", "Co", "Co", "Co", "Co", "Co", "Co", "Co", "Co", "Co", "Co", "Co", "Ga", "Ga", "Ga", "Co", "Ga", "Sb", "Sb", "Sb", "Sb", "Ga", "Ga", "Ga", "Ga", "Sb", "Sb", "Sb", "Sb", "Ga", "Ga", "Ga", "Ga", "Sb", "Sb", "Sb", "Sb", "Ga", "Ga", "Ga", "Ga", "Sb", "Sb", "Sb", "Sb", "Ga", "Ga", "Ga", "Ga", "Sb", "Sb", "Sb", "Sb", "Ga", "Ga", "Ga", "Ga", "Sb", "Sb", "Sb", "Sb", "Ga", "Ga", "Ga", "Ga", "Sb", "Sb", "Sb", "Sb", "Sb", "Sb", "Sb", "Sb", "Ga", "Ga", "Ga", "Co", "Ga", "Co", "Co", "Co", "Co", "Co", "Co", "Co", "Co", "Co", "Co", "Co", "Co", "Co", "Co", "Co", "Co", "Co", "Co", "Co", "Co", "Co", "Co", "Co", "Co", "Co", "Co", "Co", "Co", "Co", "Co", "Co", "Co", "Co", "Co", "Co", "Co", "Co", "Co", "Co", "Co", "Co", "Co", "Co", "Co", "Co", "Co", "Co", "Co", "Co", "Co", "Co", "Co", "Co", "Co", "Co", "Co", "Co", "Co", "Co", "Co", "Co", "Co", "Co", "Co", "Co", "Co", "Co", "Co", "Co", "Co", "Co", "Co", "Co", "Co", "Co", "Co", "Co", "Co", "Co", "Co", "Co", "Co", "Co", "Co", "Co", "Co", "Co", "Co"], "cartesian_positions_angstrom": [[1.848, 2.466, -14.749], [4.758, 5.397, -14.762], [5.304, 7.683, -14.726], [7.088, 5.928, -14.741], [0.111, 4.221, -14.745], [1.264, 0.144, -14.693], [8.216, 1.877, -14.722], [6.46, 3.623, -14.73], [4.173, 3.062, -14.728], [3.005, 7.102, -14.702], [2.457, 4.791, -14.753], [7.623, 8.264, -14.685], [3.57, 0.753, -14.683], [5.891, 1.327, -14.72], [0.687, 6.506, -14.674], [0.859, 1.491, -12.732], [3.159, 2.112, -12.758], [6.044, 4.944, -12.745], [1.441, 3.816, -12.809], [7.765, 3.168, -12.794], [6.629, 7.222, -12.737], [3.757, 4.383, -12.76], [4.906, 0.33, -12.683], [0.263, 7.844, -12.641], [2.579, 8.431, -12.675], [7.192, 0.885, -12.704], [5.47, 2.63, -12.65], [2.003, 6.096, -12.668], [4.316, 6.668, -12.454], [8.345, 5.526, -12.287], [3.495, 0.919, -10.663], [0.239, 3.607, -10.748], [8.425, 1.341, -10.584], [1.689, 7.428, -10.406], [6.265, 8.297, -10.438], [6.402, 3.879, -10.443], [2.701, 3.603, -10.471], [8.628, 8.642, -8.456], [4.248, 0.06, -8.463], [4.484, 4.304, -8.542], [0.102, 4.266, -8.564], [4.329, 6.505, -6.988], [4.364, 2.2, -6.888], [-0.021, 6.439, -6.949], [0.002, 2.168, -6.871], [6.504, 2.168, -5.366], [6.504, 6.504, -5.366], [2.168, 2.168, -5.366], [2.168, 6.504, -5.366], [6.504, 4.336, -3.833], [6.504, 8.672, -3.833], [2.168, 4.336, -3.833], [2.168, 8.672, -3.833], [0.0, 0.0, -2.3], [0.0, 4.336, -2.3], [4.336, 0.0, -2.3], [4.336, 4.336, -2.3], [0.0, 2.168, -0.766], [0.0, 6.504, -0.766], [4.336, 2.168, -0.766], [4.336, 6.504, -0.766], [2.168, 6.504, 0.766], [2.168, 2.168, 0.766], [6.504, 6.504, 0.766], [6.504, 2.168, 0.766], [2.168, 8.672, 2.3], [2.168, 4.336, 2.3], [6.504, 8.672, 2.3], [6.504, 4.336, 2.3], [4.336, 4.336, 3.833], [4.336, 0.0, 3.833], [0.0, 4.336, 3.833], [0.0, 0.0, 3.833], [4.336, 6.504, 5.366], [4.336, 2.168, 5.366], [0.0, 6.504, 5.366], [0.0, 2.168, 5.366], [6.51, 2.162, 6.91], [6.511, 6.512, 6.936], [2.171, 2.289, 6.947], [2.16, 6.463, 6.924], [5.769, 4.321, 8.319], [7.235, 0.018, 8.376], [1.514, 8.676, 8.378], [2.79, 4.38, 8.511], [8.532, 5.772, 10.701], [4.5, 6.906, 10.721], [0.601, 2.821, 10.763], [3.798, 2.0, 10.781], [1.82, 7.832, 10.927], [5.634, 4.247, 10.963], [6.572, 0.136, 10.948], [2.113, 2.623, 12.888], [2.678, 4.949, 12.744], [0.378, 4.357, 12.919], [4.977, 5.534, 12.952], [4.448, 3.23, 12.951], [0.925, 6.702, 12.946], [3.214, 7.285, 12.97], [5.563, 7.853, 12.964], [7.257, 6.114, 12.907], [6.133, 1.503, 12.912], [3.828, 0.863, 13.024], [8.424, 2.027, 12.989], [7.902, 8.414, 12.948], [6.778, 3.802, 12.994], [1.511, 0.36, 12.986], [8.586, 5.696, 14.904], [3.429, 2.209, 14.932], [1.693, 3.959, 14.947], [6.288, 5.111, 14.959], [3.982, 4.531, 14.986], [6.885, 7.424, 14.949], [4.567, 6.854, 14.919], [2.242, 6.254, 14.987], [5.164, 0.488, 14.971], [5.743, 2.802, 14.95], [1.116, 1.662, 14.964], [8.061, 3.377, 14.97], [7.457, 1.058, 14.954], [0.532, 8.011, 14.948], [2.828, 8.57, 14.996], [6.169, 1.501, 17.05], [3.855, 0.928, 17.048], [1.539, 0.351, 17.053], [7.9, 8.437, 17.043], [6.756, 3.815, 17.039], [4.44, 3.236, 17.021], [2.125, 2.662, 17.03], [8.48, 2.076, 17.051], [7.329, 6.124, 17.043], [5.008, 5.549, 17.024], [2.703, 4.97, 17.09], [0.397, 4.396, 17.02], [5.587, 7.853, 17.042], [3.28, 7.277, 17.037], [0.962, 6.707, 17.016], [7.488, 1.082, 19.043], [5.174, 0.501, 19.043], [2.863, 8.598, 19.038], [0.549, 8.016, 19.049], [8.068, 3.399, 19.047], [5.754, 2.815, 19.034], [3.44, 2.245, 19.044], [1.132, 1.663, 19.037], [8.644, 5.708, 19.042], [6.328, 5.13, 19.023], [4.023, 4.552, 19.061], [1.703, 3.968, 19.044], [6.908, 7.441, 19.046], [4.595, 6.864, 19.055], [2.278, 6.291, 19.042], [6.188, 1.518, 21.122], [3.874, 0.937, 21.116], [1.563, 0.359, 21.125], [7.92, 8.451, 21.13], [6.759, 3.832, 21.116], [4.457, 3.247, 21.126], [2.137, 2.676, 21.131], [8.499, 2.089, 21.115], [7.347, 6.132, 21.131], [5.038, 5.567, 21.135], [2.712, 4.985, 21.124], [0.41, 4.41, 21.128], [5.609, 7.872, 21.134], [3.295, 7.288, 21.123], [0.984, 6.714, 21.151], [7.506, 1.097, 23.141], [5.193, 0.513, 23.107], [2.889, 8.612, 23.117], [0.566, 8.031, 23.126], [8.085, 3.411, 23.072], [5.772, 2.829, 23.149], [3.463, 2.252, 23.126], [1.144, 1.676, 23.132], [8.658, 5.718, 23.166], [6.344, 5.14, 23.169], [4.025, 4.564, 23.089], [1.714, 3.997, 23.167], [6.926, 7.448, 23.128], [4.613, 6.873, 23.152], [2.304, 6.3, 23.162]]}}], "notes_on_the_results": {"notes": ["at electron barriers under 0.20 eV the Fermi level is inside r²SCAN's own conduction band, whose electrons may hold the barrier up", "at hole barriers under −0.07 eV the Fermi level is inside r²SCAN's own valence band, whose holes may hold the barrier up", "in all of its cells the two crystals have mixed, so the interface isn't abrupt: the barrier there is that of the mixed layer found, and not of the contact's own crystal and face, and the interface energy includes the heat of that reaction, as far as this thin cell and short search let it go", "the search could add or remove atoms at the chemical potentials given, as if from a reservoir, and the interface energy includes what that gained; had the two crystals been their only source, with pure elements left over, the same cells would give 1.44 J/m², or less if those elements reacted in turn", "the calculated gap is 0.2 to 0.4 eV narrower than the measured one", "the learned potential has no spin; in r²SCAN the moments were started parallel, and some may have turned over; no other start was tried, though another order may lie lower, and the real crystal may be antiferromagnetic or nonmagnetic"]}, "run_times": ["structure search with the learned potential PET-MAD, 2 runs (165 to 182 atoms): 811 to 824 s each on 16 vCPUs (Intel Xeon).", "r²SCAN relaxation in our DFT code (165 atoms): 3,275 s on 16 vCPUs (Intel Xeon).", "r²SCAN single point in our DFT code (165 atoms): 7,070 s on 60 vCPUs (Intel Xeon).", "r²SCAN relaxation in our DFT code (182 atoms): 1,964 s on 60 vCPUs (Intel Xeon).", "r²SCAN single point in our DFT code (182 atoms): 996 s on 60 vCPUs (Intel Xeon).", "r²SCAN relaxation of the bulk contact, strained and unstrained, in our DFT code, 2 runs (2 atoms): 167 to 190 s each on 4 vCPUs (Intel Xeon)."]}